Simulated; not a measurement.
{"formula": "BaPd(IO3)4", "space_group": "P1", "property": "an insulator's band gap by Slater's half-occupation idea, a semilocal stand-in for GW", "method": {"name": "the DFT-1/2 method, starting from the crystal as relaxed in r²SCAN", "program": "VASP 6.6.1; Quantum ESPRESSO 7.5 for the free atoms' tabulated potentials", "run_in": "PBEsol-1/2", "in_general": "Ferreira, Marques and Teles's method (2008) adds to PBEsol the change in an atom's potential on losing half an electron, cut off to give the widest gap. It is self-consistent, without spin–orbit coupling. Against Tran and Blaha's measured gaps (2017), ours average 0.3 eV too wide for 32 semiconductors (at worst 1.0), and too narrow for five wide-gap oxides (0.5), seven wide-gap halides (1.0), and copper(I) oxide and halides (0.9). Quantum ESPRESSO's atomic code gives that change in the potential, and VASP the levels. Our own scripts trim the change, add it to the PAW data, choose the shells and radii, and find the band edges.", "caveats": ["Its base functional and its rule for d shells were kept here partly because the alternatives overshot measured gaps further, and this crystal may have been among those compared."]}, "notes": ["In plain PBEsol, the valence top's projection on the atoms' orbitals is 65% Pd d and 33% O p. Half an electron was taken from each of Pd 4d and O 2p."], "caution": "Some of these results are doubtful; see the notes after them.", "structure": {"cell": {"a": 5.835, "b": 7.374, "c": 8.109, "alpha": 105.35, "beta": 94.36, "gamma": 112.66}, "sites": [["Ba", "1a", 0.0008, 0.0003, 0.0003], ["Pd", "1a", 0.2191, 0.9977, 0.4747], ["I", "1a", 0.3011, 0.6928, 0.6898], ["I", "1a", 0.3075, 0.6432, 0.1739], ["I", "1a", 0.6111, 0.3441, 0.848], ["I", "1a", 0.6823, 0.308, 0.3425], ["O", "1a", 0.0326, 0.3955, 0.0943], ["O", "1a", 0.0801, 0.7809, 0.5928], ["O", "1a", 0.111, 0.7894, 0.2356], ["O", "1a", 0.1692, 0.697, 0.8862], ["O", "1a", 0.2919, 0.2109, 0.7066], ["O", "1a", 0.3401, 0.2131, 0.3528], ["O", "1a", 0.424, 0.6436, 0.3865], ["O", "1a", 0.483, 0.3109, 0.0417], ["O", "1a", 0.5765, 0.9396, 0.774], ["O", "1a", 0.6306, 0.6018, 0.8781], ["O", "1a", 0.688, 0.0639, 0.2283], ["O", "1a", 0.8121, 0.3393, 0.5637]], "relaxed_in": "r²SCAN", "starting_structure": "a measured one from the Crystallography Open Database"}, "values": {"band_gap_in_PBEsol-1/2_in_eV": 2.09, "excess_of_the_least_direct_gap_over_the_band_gap_in_PBEsol-1/2_in_eV": 0.04}, "notes_on_the_results": {"notes": ["Band gap in PBEsol-1/2, by VASP, on the structure that r²SCAN gave: 2.09 eV, indirect, from the zone-boundary point k = (0, 0, 0.5) to the zone-boundary point k = (0.5, 0, −0.5). The least direct gap is 2.13 eV, at the zone-boundary point k = (0.5, 0, −0.5). Here k is in the reciprocal axes of the conventional cell.", "The radii were scanned on a coarser k-mesh, where plain PBEsol gives a gap of 1.92 eV. Each shell was scanned with the other kept shells corrected. With Pd 4d's potential cut off at 1.43, 1.67 and 1.95 Å, the gap is 1.95, 2.08 and 2.05 eV, against 1.66 without it, so 1.75 Å was taken, at the peak of a curve through those. With O 2p's potential cut off at 0.96, 1.12 and 1.31 Å, the gap is 2.07, 2.09 and 1.99 eV, against 2.04 without it, so 1.06 Å was taken, at the peak of a curve through those.", "With the correction, the projection is 64% Pd d and 34% O p at the valence top, and 56% Pd d and 31% O p at the conduction bottom. Both edges have much Pd d in them. The correction lowers all of a shell's orbitals alike, so the method is unreliable for such a gap.", "Band gap in r²SCAN itself, by our DFT code in the ground state: 2.35 eV, indirect, from the zone-boundary point k = (0, 0, 0.5) to the zone-boundary point k = (0.5, 0, −0.5)."], "on_the_method": {"caveats": ["With the correction, the projection is 64% Pd d and 34% O p at the valence top, and 56% Pd d and 31% O p at the conduction bottom. Both edges have much Pd d in them. The correction lowers all of a shell's orbitals alike, so the method is unreliable for such a gap."]}}, "run_times": {"this_calculation": ["VASP, PBEsol-1/2 ground state and band-edge search, with the coarser runs that choose the correction (18 atoms, 36 k-points): 12 min on 16 vCPUs (AMD EPYC)."]}}